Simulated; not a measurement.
{"formula": "Sr4P2Te", "space_group": "Fd-3m", "property": "large polarons", "method": {"name": "r²SCAN+rVV10, by Fröhlich's model and Feynman's solution of it, from the band masses, the Born charges and the vibrations at Γ, with the response to a field in r²SCAN", "program": "dft", "known_error": "In our tests on six simple semiconductors and halides, the electrons' coupling lay within 20% of the value that follows from measurements in five (listed by Devreese, arXiv:cond-mat/0004497) and was half of it in CuCl (whose measured phonon we took from memory), and holes, edges of d or f bands and compounds of Pb, Bi or Po weren't tested."}, "notes": ["Spin–orbit coupling is left out. Where an edge is made of the levels of Te, other than s levels, it can change that carrier's mass severalfold, and the other values change with the mass.", "Masses are in electron masses, at the polar phonons' energy from each band edge, and α is the Fröhlich coupling. The model leaves out short-range forces, which can trap a carrier whatever its α.", "The remaining notes are on the crystal's structure and ground state.", "The gap in r²SCAN+rVV10 is typically 20 to 30% too narrow, by our tests."], "structure": {"origin_choice": 2, "cell": {"a": 13.007}, "sites": [["Sr", "32e", 0.2322, 0.2322, 0.2322], ["P", "16c", 0, 0, 0], ["Te", "8b", 0.375, 0.375, 0.375]], "relaxed_in": "r²SCAN+rVV10", "starting_structure": "a calculated one from the Alexandria database"}, "values": {"electron_frohlich_coupling": 1.52, "electron_polaron_binding_meV": 39, "electron_polaron_mass_m_e": 0.61, "hole_frohlich_coupling": 4.11, "hole_polaron_binding_meV": 110, "hole_polaron_mass_m_e": null, "mean_longitudinal_polar_phonon_meV": 25}, "ground_state": {"method": "r²SCAN+rVV10", "program": "dft", "energy_above_hull_meV_per_atom": 77, "magnetic_order": "none"}, "notes_on_the_results": {"notes": ["ε∞ is 4.74 and ε₀ is 8.53, and 1/ε∞ − 1/ε₀, as a mean over directions, is 0.0937. The longitudinal polar modes that screen most lie between 7 and 34 meV. One mean stands for them only roughly.", "Electrons, at Γ: the conductivity mass is 0.46, and α uses ⟨√m⟩² = 0.45. Summed over the polar modes, α is 1.52, and with a mean phonon of 25 meV the length √(ħ/2mω) is 18.3 Å. The polaron is bound by 39.1 meV, and its mass is 0.61.", "Holes, at L: the conductivity mass is 2.9, and α uses ⟨√m⟩² = 3.3. Summed over the polar modes, α is 4.11, and with a mean phonon of 25 meV the length √(ħ/2mω) is 6.8 Å. The polaron is bound by 110 meV, and its mass is 12. With the band's anisotropy, the coupling adds to the polaron's mass, to first order, as α = 5.52 would in a round band. By direction and band, the masses run from about 1.7 to 54 or more, so one mass stands for them only roughly. The polaron's mass counts as no value, since at so strong a coupling it rises steeply with any error in α, and the carrier may trap itself. At Γ the valence bands are within 0.03 eV of this edge, which a parabola with that conductivity mass wouldn't be, so the holes' values are rough.", "Each band within 0.12 eV of an edge is calculated out to 0.4 Å⁻¹ from it, and interpolated smoothly between the calculated directions. The conductivity mass is from the carriers' mean squared speed in those bands, by Boltzmann's weights. Their kT is set to two fifths of the phonons' energy, so that a parabolic band's current would be carried at that energy.", "For the coupling and the range of masses, a band is taken as a parabola in each direction, which understates α and the polaron's mass where it flattens further out. Where it doesn't reach the phonons' energy, the parabola is fitted where it comes nearest to that, and is rough. In the coupling, a split-off band counts by its Boltzmann factor at 300 K, or is left out if it's over 0.04 eV away and flat in some direction. A polaron's mass is the conductivity mass times the factor that Feynman's whole solution gives for the ellipsoid that best fits its band.", "The remaining notes are on the crystal's structure and ground state.", "The crystal's relaxation began in space group I4_1/amd with 14 atoms in the primitive cell, and ended within 0.03 Å of the higher symmetry of space group Fd-3m."]}, "run_times": {"this_property": ["r²SCAN+rVV10 finite-difference Γ-point phonons with their ground state (14 atoms, 3×3×3 k-mesh): 4.7 min on 16 vCPUs (AMD EPYC).", "r²SCAN DFPT permittivity and Born charges with their ground state (14 atoms, 3×3×3 k-mesh, 4×4×4 k-mesh for the field's response in a reduced basis): 2.3 min on 16 vCPUs (AMD EPYC).", "r²SCAN+rVV10 single point with band energies, 2 runs (14 atoms, 16 k-points): 14 s (bands at 49 k-points) and 14 s (bands at 105 k-points) on 16 vCPUs.", "r²SCAN+rVV10 single point with band energies (14 atoms, 16 k-points, bands at 169 k-points): 3.1 min on 4 vCPUs (Intel Xeon).", "Together these used 2.2 vCPU-hours."]}}